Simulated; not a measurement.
{"formula": "BaThBr6", "space_group": "Pmma", "property": "lattice thermal conductivity", "of": {"temperature_K": 600}, "method": {"name": "the phonons' Boltzmann equation with three-phonon, four-phonon and isotope scattering, and wave-like tunnelling between branches, on forces from r²SCAN+rVV10", "program": "The DFT code, phono3py 4.13 and FourPhonon 1.3, with our own scripts for the force constants", "known_error": "In our tests near 300 K, some in PBEsol, crystals that were too anharmonic for this method or had imaginary modes came out at 0.3 to 4 times the measured value."}, "notes": ["The crystal is taken as perfectly ordered, and any mixing of its elements on one kind of site, as in a solid solution, would usually lower the conductivity, and greatly if their masses differ widely.", "An element's sites are numbered in the order in which the structure lists them.", "Wavevectors q are in the reciprocal axes of the conventional cell.", "The vibrations are calculated without spin–orbit coupling, which can shift them with such heavy atoms.", "The remaining notes are on the crystal's structure and ground state.", "The gap of a halide in r²SCAN+rVV10 is typically 25 to 35% too narrow, by our tests.", "With spin–orbit coupling a gap in r²SCAN+rVV10 is usually too narrow, so it needn't be nearer the real one than the gap without."], "caution": "Some of these results are doubtful; see the notes after them.", "values": {"conductivity_W_per_m_K": null}, "structure": {"cell": {"a": 9.434, "b": 4.545, "c": 11.584}, "sites": [["Ba", "2e", 0.25, 0, 0.2472], ["Th", "2f", 0.25, 0.5, 0.7682], ["Br", "2e", 0.25, 0, 0.5899], ["Br", "2f", 0.25, 0.5, 0.0405], ["Br", "4i", 0.0717, 0, 0.8622], ["Br", "4j", 0.0366, 0.5, 0.3497]], "relaxed_in": "r²SCAN+rVV10", "starting_structure": "a calculated one from the Materials Project"}, "ground_state": {"method": "r²SCAN+rVV10", "program": "dft", "energy_above_hull_meV_per_atom": 45, "magnetic_order": "none"}, "notes_on_the_results": {"notes": ["The conductivity isn't settled, since at 600 K the calculated widths of its phonons are on average 9.3% of their frequencies, and we trust this perturbation theory only up to 8%. The fitted force constants give no imaginary phonon.", "Much of the heat would pass by tunnelling between modes, which this method overestimates in a crystal of weakly bound layers, chains or molecules. The solution itself came to 0.56 W/(m K), as a mean over directions. That and the figures below may be far off, and count as no values. In our tests, crystals that were too anharmonic mostly came out at 0.4 to 0.9 times their measured conductivities, but CuI at 4 times. The force constants were fitted to the forces in 86 randomly displaced supercells, with Born charges found by perturbation theory with r²SCAN.", "By direction, the solution came to 0.71 W/(m K) along a, 0.69 along b and 0.27 along c. The lowest isn't settled, since much of it is tunnelling between modes, which this method overestimates across weakly bound layers or chains.", "The heat capacity is 1.33 MJ/(m³ K). In displacements as large as classical thermal motion's, the cubic forces are 26% of the harmonic ones. The strongest bonds set that figure, which says little of a loosely held atom. Over all the modes, most of which carry little heat, the phonons' widths are on average 9.3% of their frequencies. Four-phonon collisions make 12% of the scattering of those that carry the heat.", "Half of the heat is carried by phonons below 24 cm⁻¹, and nine tenths below 86, in a spectrum that reaches 181. Half is carried by free paths of over 10 nm, in modes that hold 0.73% of the heat capacity. Half is carried by phonons that are faster than 1.5 km/s, and half by those that live longer than 5.6 ps. These medians follow whichever modes still carry the heat, so more scattering can raise them.", "By frequency, in steps of 20 cm⁻¹ from zero, the shares of the heat are 40, 35, 7, 5, 4 and 3%, with 4% above 120. By branch, counted from the lowest at each wavevector, the first 6 carry 24, 22, 23, 6, 3 and 2%, and the other 42 together 20%.", "These are the 8 modes with the largest shares of the heat on this mesh of 455 wavevectors, each with its number of equivalent wavevectors, its frequency, speed and lifetime, and their joint share: branch 3 at q = (1/7, 0, 0), ×2, 17 cm⁻¹, 3.3 km/s, 20 ps, 3.7%; branch 3 at q = (1/7, 0, 1/5), ×4, 19 cm⁻¹, 2.7 km/s, 12 ps, 2.8%; branch 3 at q = (1/7, 1/13, 1/5), ×8, 27 cm⁻¹, 2.8 km/s, 5.7 ps, 2.7%; branch 3 at q = (1/7, 1/13, 0), ×4, 26 cm⁻¹, 3.2 km/s, 6.7 ps, 2.3%; branch 3 at q = (0, 1/13, 0), ×2, 18 cm⁻¹, 3.1 km/s, 11 ps, 2.1%; branch 2 at q = (1/7, 1/13, 1/5), ×8, 16 cm⁻¹, 1.6 km/s, 13 ps, 2.0%; branch 1 at q = (1/7, 1/13, 0), ×4, 10 cm⁻¹, 1.6 km/s, 24 ps, 2.0%; branch 1 at q = (1/7, 0, 0), ×2, 6 cm⁻¹, 1.3 km/s, 66 ps, 1.9%. The modes nearest Γ also stand for the longer waves that the mesh misses, so their shares, and those of the lowest frequencies, depend on the mesh.", "It would be 10% higher without four-phonon scattering, the same with one isotope of each element, and the same by relaxation times, which treat every collision as resisting the flow. Tunnelling between modes gives 37% of it, or 0.20 W/(m K), which is left out of the shares of the heat above. Our own correction for the longest sound waves, which phono3py's mesh samples poorly, gives 9% of the conductivity. In grains of 100 nm, whose walls scatter every phonon, it is 0.50 W/(m K), or 89% as much. That includes 0.20 W/(m K) of tunnelling, which was calculated again with the walls' scattering added to the modes' widths. Of the heat in those grains, tunnelling aside, half is carried below 27 cm⁻¹ and nine tenths below 94, and the lowest three branches carry 64%. Tunnelling isn't calculated again for the mean values without four-phonon scattering and with one isotope of each element, but is held at 0.20 W/(m K).", "By the fitted force constants, the lowest optical mode at Γ is 26 cm⁻¹, moving the atoms mostly along a, with 51% of its kinetic energy on Br (22% on Br4 and 16% on Br3), 31% on Th and 18% on Ba; and the lowest mode of the waves that double the cell, at q = (0, 0, 1/2), is 10 cm⁻¹, moving the atoms mostly along a, with 56% of its kinetic energy on Br (19% on Br3 and 18% on Br4), 28% on Th and 16% on Ba. Under 40 cm⁻¹ the fit can be off by tens of cm⁻¹, and can hide a weak instability. A mode can be low because its atoms are heavy, so these shares needn't show which atom is held most loosely.", "At 600 K its phonons are strongly damped. Heat then also shifts their frequencies, which is left out, and can change the value by a third or more.", "A separate calculation of its harmonic spectrum, by frozen waves, found no imaginary mode at its own wavevectors."]}, "run_times": {"this_property": ["Drawing of randomly displaced supercells: 1 s on 4 vCPUs (AMD EPYC).", "r²SCAN+rVV10 single point, 84 runs: from 8 s (80 atoms, 1 k-point) to 26 s (80 atoms, 4 k-points) on 16 vCPUs (AMD EPYC), summing to 20 min.", "r²SCAN+rVV10 single point, 6 runs (48 atoms, 2 k-points): 26 to 27 s each on 4 vCPUs (AMD EPYC), summing to 2.7 min.", "r²SCAN DFPT permittivity and Born charges with their ground state (16 atoms, 20 k-points, further k-points of its own for the field's response): 22 s on 16 vCPUs (AMD EPYC).", "phono3py and FourPhonon, phonon Boltzmann transport with three-phonon scattering and randomly sampled four-phonon processes, after a fit of force constants to given forces (16 atoms, 455 three-phonon q-points): 3.2 min on 16 vCPUs (AMD EPYC).", "Together these used 6.6 vCPU-hours."]}}